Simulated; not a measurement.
{"formula": "FeSc2VO6", "space_group": "P1", "property": "refractive index and optical absorption", "method": {"name": "r²SCAN+U by independent particles, moved to HSE06's gap, without excitons, local fields, phonons or spin–orbit coupling", "program": "dft", "known_error": "We have no test on magnets, and in our tests on 54 other crystals with direct gaps over 1.2 eV, it missed the refractive index measured below the gap by 3% on average."}, "notes": ["In a magnet one shift for all transitions is crude, and those within an ion's own shell, which colour many such crystals, are missing.", "HSE06 can hold up moments and open a false gap in a compound that is really a metal, as many with one d electron or a mixed valence are.", "The onsets share the error of HSE06's gap. In our tests on 44 magnetic insulators of 3d metals, HSE06 missed the measured gap, mostly an edge of absorption, by 0.7 eV on average, and was usually too wide.", "The remaining notes are on the crystal's structure and ground state.", "In our tests on oxides, the gap in r²SCAN with a U missed measured ones by 0.5 eV on average, and was about as often too wide as too narrow.", "r²SCAN+U can choose the wrong magnetic order, or give one to a crystal that really has none."], "structure": {"cell": {"a": 5.151, "b": 5.219, "c": 5.519, "alpha": 117.47, "beta": 90.75, "gamma": 118.95}, "sites": [["Fe", "1a", 0, 0, 0], ["Sc", "1a", 0.2142, 0.4402, 0.6384], ["Sc", "1a", 0.7118, 0.4327, 0.1421], ["V", "1a", 0.5079, 0.0196, 0.5244], ["O", "1a", 0.1335, 0.5621, 0.3364], ["O", "1a", 0.3147, 0.2073, 0.8055], ["O", "1a", 0.3926, 0.1908, 0.3199], ["O", "1a", 0.6101, 0.9263, 0.8227], ["O", "1a", 0.7644, 0.9229, 0.3389], ["O", "1a", 0.8876, 0.4989, 0.8116]], "relaxed_in": "r²SCAN+U (U = 2.5 eV on Fe and 1 eV on V)", "starting_structure": "a calculated one from the Alexandria database"}, "values": {"refractive_index_at_long_wavelengths": 2.27, "electronic_permittivity": 5.17, "refractive_index_at_589_nm": 2.0, "refractive_index_at_589_nm_by_polarisation": {"nearly perpendicular to the ac plane": 1.27, "at 31° from c": 2.23, "at 30° from a": 2.5}, "birefringence_at_long_wavelengths": 0.175, "birefringence_at_589_nm": 1.228, "abbe_number": null, "onset_of_direct_absorption_at_1_per_μm_eV": 1.86, "onset_above_band_gap_eV": 0.02, "onset_of_direct_absorption_at_10_per_μm_eV": 1.99, "direct_absorption_at_589_nm_per_μm": 7.8, "efficiency_of_an_ideal_solar_cell_0.5_μm_thick_by_direct_absorption_percent": 19.9}, "ground_state": {"method": "r²SCAN+U", "program": "dft", "energy_above_hull_meV_per_atom": 49, "magnetic_order": "antiferromagnetic"}, "notes_on_the_results": {"notes": ["Every transition is moved up by 0.75 eV, which makes the least direct gap 1.86 eV, as in HSE06. That is also its band gap, to within 0.02 eV.", "The transition across r²SCAN+U's least direct gap is forbidden or nearly so: its Kane energy 2|p|²/m is under 0.01 eV. No transition at that point up to 3.0 eV higher has a mean Kane energy of 1 eV.", "The polarisations' onsets lie close together: their spread, from where one reaches 1 per μm to where all do, is 0.03 eV.", "Up to 9 eV, the mean ε₂, smoothed by 0.1 eV, has 6 peaks, of which the lowest in energy and the most prominent are 1.6 at 2.0 eV, 2.1 at 3.3 eV, 3.7 at 5.0 eV and 5.8 at 7.5 eV.", "Light of 589 nm lies above the direct gap, so the index there is the real part of a complex one, which we haven't tested and which can change fast with the wavelength. The mean index doesn't rise from 656 nm to 486, where it is 2.66 and 2.33, so it has no Abbe number.", "The mean indices, the absorption, its onsets and the efficiency are from n and k averaged over the three principal polarisations, whose permittivities are the eigenvalues of the complex tensor. The electronic permittivity is the mean of those eigenvalues in the static limit, and so needn't be the mean index squared. At 589 nm the three polarisations have indices of 1.27, 2.23 and 2.50, and coefficients 4πk/λ of 22, 0.43 and 0.61 per μm. Where the polarisations differ much, a real film or powder can be far from their mean, depending on its grains' size and orientation.", "Sunlight (AM1.5G) offers 18.5 mA/cm² above the band gap of 1.84 eV, of which a film 500 nm thick on a mirror, with no reflection at its front, absorbs 14.0. With only the radiative loss of a perfect absorber with that gap, a film's efficiency would be 19.9%."]}, "run_times": {"this_property": ["HSE06 single point with band energies (20 atoms, 32 k-points, bands at 1 k-point, spin-polarised): 63 s on 16 vCPUs (AMD EPYC).", "r²SCAN+U single point with independent-particle optics (20 atoms, 192 k-points, 48-point k-mesh for the optics, 179 bands, k·p interpolation between the k-points, spin-polarised): 1.8 min on 16 vCPUs (AMD EPYC).", "r²SCAN+U single point with independent-particle optics (20 atoms, 192 k-points, 1 k-point for the optics, 65 empty bands, spin-polarised): 3.8 min on 16 vCPUs (AMD EPYC).", "Together these used 1.8 vCPU-hours."]}}